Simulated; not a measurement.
{"formula": "EuZn2P2", "space_group": "P-3m1", "property": "cell", "units": {"volume": "Å³ per atom", "a": "Å", "c": "Å"}, "notes": ["A calculated cell leaves out zero-point and thermal expansion, unless its method names them.", "The starting structure is a calculated one from the Materials Project, with 5 atoms in the primitive cell.", "Each ground state has the lowest of a few collinear magnetic orders, which needn't be the real crystal's.", "A method without structure_from relaxed the crystal itself. Its time sums all of its runs on this crystal, with any search of magnetic orders. A method with structure_from starts from that ground state, whose runs its time leaves out, and so does one with relaxed_again_from, which then relaxes the crystal by its own method. Runs on elements and free atoms, which many crystals share, are mostly left out too. Machines differ, so like runs' times can differ severalfold. K-points are counted before symmetry."], "notes_on_several_methods": [{"methods": ["r²SCAN", "r²SCAN+D3", "r²SCAN+D4", "r²SCAN+rVV10"], "note": "r²SCAN can make the volume of a compound of divalent Eu 5% too small. It also binds trivalent Eu too weakly, by about 0.6 eV for each Eu atom beyond its usual error, in our test against measurement."}], "calculated": {"the local density approximation": [{"method": "LDA", "program": "our DFT code", "values": {"volume": 18.18, "a": 3.977, "c": 6.636}, "magnetic_order": "ferromagnetic", "vCPU_hours": 0.46, "longest_run": "Our DFT code, LDA single point with band energies (5 atoms, 1,176 k-points, bands at 1,006 k-points, spin-polarised): 28 s on 16 vCPUs (AMD EPYC)"}], "GGAs": [{"method": "AM05", "program": "VASP 6.6.1", "values": {"volume": 18.81, "a": 4.02, "c": 6.719}, "magnetic_order": "ferromagnetic"}, {"method": "BLYP", "program": "our DFT code", "values": {"volume": 21.31, "a": 4.181, "c": 7.038}, "magnetic_order": "ferromagnetic, undecided", "vCPU_hours": 0.51, "longest_run": "Our DFT code, BLYP single point with band energies (5 atoms, 1,176 k-points, bands at 823 k-points, spin-polarised): 28 s on 16 vCPUs (AMD EPYC)"}, {"method": "PBE", "program": "our DFT code", "values": {"volume": 19.85, "a": 4.087, "c": 6.861}, "magnetic_order": "ferromagnetic", "vCPU_hours": 0.44, "longest_run": "Our DFT code, PBE single point (5 atoms, 1,029 k-points, spin-polarised): 16 s on 4 vCPUs (Intel Xeon)"}, {"method": "PBEsol", "program": "our DFT code", "notes": ["PBEsol puts Eu's filled 4f levels too high, which narrows the gap of a compound of divalent Eu or closes it, and its volume can be 10% too small."], "values": {"volume": 18.81, "a": 4.019, "c": 6.723}, "magnetic_order": "ferromagnetic", "vCPU_hours": 0.46, "longest_run": "Our DFT code, PBEsol single point (10 atoms, 588 k-points, spin-polarised): 21 s on 4 vCPUs (Intel Xeon)"}, {"method": "revPBE", "program": "our DFT code", "values": {"volume": 20.41, "a": 4.121, "c": 6.938}, "magnetic_order": "ferromagnetic", "vCPU_hours": 0.43, "longest_run": "Our DFT code, revPBE single point (10 atoms, 588 k-points, spin-polarised): 16 s on 4 vCPUs (AMD EPYC)"}, {"method": "RPBE", "program": "our DFT code", "values": {"volume": 20.62, "a": 4.134, "c": 6.967}, "magnetic_order": "ferromagnetic, undecided", "vCPU_hours": 0.48, "longest_run": "Our DFT code, RPBE single point (20 atoms, 144 k-points, spin-polarised, light settings): 18 s on 16 vCPUs (AMD EPYC)"}], "GGAs with dispersion forces": [{"method": "BEEF-vdW", "program": "VASP 6.6.1", "values": {"volume": 20.35, "a": 4.108, "c": 6.963}, "magnetic_order": "ferromagnetic, undecided"}, {"method": "optB86b-vdW", "program": "VASP 6.6.1", "values": {"volume": 19.35, "a": 4.056, "c": 6.792}, "magnetic_order": "ferromagnetic"}, {"method": "optB88-vdW", "program": "VASP 6.6.1", "values": {"volume": 19.83, "a": 4.089, "c": 6.848}, "magnetic_order": "ferromagnetic, undecided"}, {"method": "PBE+D3", "program": "our DFT code", "values": {"volume": 18.91, "a": 4.024, "c": 6.742}, "magnetic_order": "ferromagnetic", "vCPU_hours": 0.48, "longest_run": "Our DFT code, PBE+D3 single point (5 atoms, 1,125 k-points, spin-polarised): 15 s on 4 vCPUs (Intel Xeon)"}, {"method": "rev-vdW-DF2", "program": "VASP 6.6.1", "values": {"volume": 19.44, "a": 4.063, "c": 6.801}, "magnetic_order": "ferromagnetic"}, {"method": "revPBE+D3", "program": "our DFT code", "values": {"volume": 18.54, "a": 3.996, "c": 6.703}, "magnetic_order": "ferromagnetic", "vCPU_hours": 0.43, "longest_run": "Our DFT code, revPBE+D3 single point with band energies (5 atoms, 1,176 k-points, bands at 944 k-points, spin-polarised): 16 s on 16 vCPUs (AMD EPYC)"}, {"method": "rVV10", "program": "VASP 6.6.1", "values": {"volume": 20.13, "a": 4.113, "c": 6.87}, "magnetic_order": "ferromagnetic, undecided"}, {"method": "vdW-DF-cx", "program": "VASP 6.6.1", "values": {"volume": 19.08, "a": 4.039, "c": 6.753}, "magnetic_order": "ferromagnetic"}, {"method": "vdW-DF2", "program": "VASP 6.6.1", "values": {"volume": 21.9, "a": 4.232, "c": 7.061}, "magnetic_order": "ferromagnetic, undecided"}, {"method": "vdW-DF3-opt2", "program": "VASP 6.6.1", "values": {"volume": 19.33, "a": 4.055, "c": 6.786}, "magnetic_order": "ferromagnetic"}], "meta-GGAs": [{"method": "LAK", "program": "VASP 6.6.1", "values": {"volume": 20.51, "a": 4.112, "c": 7.003}, "magnetic_order": "ferromagnetic, undecided"}, {"method": "r²SCAN", "program": "our DFT code", "values": {"volume": 19.67, "a": 4.059, "c": 6.89}, "magnetic_order": "ferromagnetic, undecided", "vCPU_hours": 0.62, "longest_run": "Our DFT code, r²SCAN single point (5 atoms, 1,176 k-points, spin-polarised): 20 s on 4 vCPUs (AMD EPYC)"}, {"method": "r²SCAN+D3", "program": "our DFT code", "values": {"volume": 19.26, "a": 4.033, "c": 6.833}, "magnetic_order": "ferromagnetic", "vCPU_hours": 0.57, "longest_run": "Our DFT code, r²SCAN+D3 single point (20 atoms, 144 k-points, spin-polarised, light settings): 22 s on 16 vCPUs (AMD EPYC)"}, {"method": "r²SCAN+D4", "program": "our DFT code", "values": {"volume": 19.42, "a": 4.044, "c": 6.857}, "magnetic_order": "ferromagnetic", "vCPU_hours": 0.58, "longest_run": "Our DFT code, r²SCAN+D4 single point with band energies (5 atoms, 1,176 k-points, bands at 915 k-points, spin-polarised): 20 s on 16 vCPUs (Intel Xeon)"}, {"method": "r²SCAN+rVV10", "program": "our DFT code", "values": {"volume": 19.39, "a": 4.043, "c": 6.849}, "magnetic_order": "ferromagnetic", "vCPU_hours": 0.6, "longest_run": "Our DFT code, r²SCAN+rVV10 single point (20 atoms, 144 k-points, spin-polarised, light settings): 14 s on 16 vCPUs (AMD EPYC)"}], "hybrid functionals": [{"method": "B3LYP", "program": "our DFT code", "values": {"volume": 21.23, "a": 4.147, "c": 7.126}, "magnetic_order": "ferromagnetic, undecided", "vCPU_hours": 2.4, "longest_run": "Our DFT code, B3LYP relaxation (10 atoms, 72 k-points, spin-polarised, 6 steps): 1.8 min on 16 vCPUs (AMD EPYC)"}, {"method": "HSE06", "program": "our DFT code", "values": {"volume": 20.3, "a": 4.089, "c": 7.008}, "magnetic_order": "ferromagnetic, undecided", "vCPU_hours": 2.4, "longest_run": "Our DFT code, HSE06 single point (10 atoms, 72 k-points, spin-polarised): 72 s on 16 vCPUs (AMD EPYC)"}, {"method": "HSE06+D3", "program": "our DFT code", "values": {"volume": 19.17, "a": 4.019, "c": 6.853}, "magnetic_order": "ferromagnetic, undecided", "vCPU_hours": 2.3, "longest_run": "Our DFT code, HSE06+D3 single point (10 atoms, 72 k-points, spin-polarised): 86 s on 16 vCPUs (Intel Xeon)"}, {"method": "HSEsol", "program": "our DFT code", "values": {"volume": 19.58, "a": 4.043, "c": 6.913}, "magnetic_order": "ferromagnetic, undecided", "vCPU_hours": 4.1, "longest_run": "Our DFT code, HSEsol relaxation (10 atoms, 72 k-points, spin-polarised, 4 steps): 3.7 min on 16 vCPUs (AMD EPYC)"}, {"method": "PBE0", "program": "our DFT code", "values": {"volume": 20.25, "a": 4.086, "c": 7.004}, "magnetic_order": "ferromagnetic, undecided", "vCPU_hours": 2.2, "longest_run": "Our DFT code, PBE0 single point (10 atoms, 72 k-points, spin-polarised): 79 s on 16 vCPUs (Intel Xeon)"}, {"method": "r²SCAN0", "program": "our DFT code", "values": {"volume": 20.18, "a": 4.075, "c": 7.018}, "magnetic_order": "ferromagnetic, undecided", "vCPU_hours": 3.2, "longest_run": "Our DFT code, r²SCAN0 relaxation (10 atoms, 72 k-points, spin-polarised, 5 steps): 3.7 min on 16 vCPUs (AMD EPYC)"}, {"method": "r²SCANh", "program": "our DFT code", "values": {"volume": 19.94, "a": 4.067, "c": 6.96}, "magnetic_order": "ferromagnetic, undecided", "vCPU_hours": 2.6, "longest_run": "Our DFT code, r²SCANh relaxation (10 atoms, 72 k-points, spin-polarised, 5 steps): 81 s on 16 vCPUs (Intel Xeon)"}]}, "without_a_value": [{"methods": ["SCAN in VASP"], "why": "Our set-up doesn't run it."}, {"methods": ["r²SCAN in VASP"], "why": "It gave no result. The electrons did not reach self-consistency."}, {"methods": ["revTPSS in VASP"], "why": "Our set-up doesn't run it."}, {"methods": ["MS2 in VASP"], "why": "Our set-up doesn't run it."}, {"methods": ["OFR2 in VASP"], "why": "Our set-up doesn't run it."}]}